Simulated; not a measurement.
{"formula": "CsRbAu2", "space_group": "Amm2", "property": "orbital make-up of the electronic states", "method": {"name": "r²SCAN, with Löwdin's projections of the states", "program": "our DFT code", "known_error": "In our tests on 61 crystals, our DFT code and VASP agreed within 0.05 eV on a centre and 1 point on a share nine times in ten, but another choice of orbitals often changes a share by 10 to 60% of itself, and typically moves a centre by 0.1 eV, or by 0.3 for an early metal's d and 0.7 for a metal's p."}, "notes": ["Our DFT code projects the states on free atoms' orbitals, made orthogonal by Löwdin's method, and our own script averages over energy, so counts and shares are approximate.", "A shell's centre is the mean energy of the middle 80% of its filled states, over all its element's atoms, and its marks are the means around their 10% and 90% points. Its count includes its share of the bonds, so a formally empty shell has one too.", "Energies are from the valence-band top, and states are counted down to −12 eV, or −17 for Cs 5p and Rb 4p. A shell may have gaps between its marks, so its centre is a mean and needn't be a level. Weight in a distant band can pull a mark far out, and the centre too.", "The shares of the highest filled and the lowest empty state are means over any states that are degenerate with them. Those within 0.3 eV can differ, since a flatter band nearby can outweigh that state.", "The empty d shell of Cs isn't projected on, so the other atoms' shares take in part of that weight.", "These states are calculated without spin–orbit coupling, which would split Au 5d, Cs 5p and Rb 4p.", "The remaining notes are on the crystal's structure and ground state.", "In an intermetallic compound, boride, carbide or silicide of a transition metal, the gap in r²SCAN can be too wide as well as too narrow."], "caution": "Some of these results are doubtful; see the notes after them.", "structure": {"cell": {"a": 4.937, "b": 4.934, "c": 12.546}, "sites": [["Cs", "2a", 0, 0, 0], ["Rb", "2b", 0.5, 0, 0.2812], ["Au", "2a", 0, 0, 0.7072], ["Au", "2b", 0.5, 0, 0.5826]], "relaxed_in": "r²SCAN", "starting_structure": "a calculated one from the Alexandria database"}, "values": {"filled_shells": {"Cs 5p": {"electrons_per_atom": 6.0, "centre_eV": -9.49, "lower_mark_eV": -9.6, "upper_mark_eV": -9.3}, "Rb 4p": {"electrons_per_atom": 6.0, "centre_eV": -12.2, "lower_mark_eV": -12.3, "upper_mark_eV": -12.1}, "Au 5d": {"electrons_per_atom": 9.9, "centre_eV": -3.21, "lower_mark_eV": -4.0, "upper_mark_eV": -2.4}}, "shares_within_0.3_eV_of_the_valence_band_top_percent": {"Au 5d": 5, "the rest": 95}, "shares_within_0.3_eV_of_the_conduction_band_bottom_percent": {"Au 5d": 2, "the rest": 98}, "shares_of_the_highest_filled_state_percent": {"Au 5d": 4, "the rest": 96}, "shares_of_the_lowest_empty_state_percent": {"Au 5d": 1, "the rest": 99}}, "ground_state": {"method": "r²SCAN", "program": "our DFT code", "energy_above_hull_meV_per_atom": 6, "magnetic_order": "none"}, "notes_on_the_results": {"notes": ["The highest energy at which Cs 5p holds most of the states is −9.33 eV, and the next band begins 4.55 eV above that. The highest energy at which Rb 4p holds most of the states is −12.08 eV, and the next band begins 2.40 eV above that.", "The rest of the states lies in shells that aren't named, such as most elements' outer s, or in no orbital, as between the atoms. At the valence-band top and conduction-band bottom it is so large that the named shells are a poor description. Most metals' empty p shells aren't projected on, so their neighbours' counts and shares take in part of that weight."]}, "run_times": {"this_property": ["Our DFT code, r²SCAN single point with density of states (4 atoms, 294 k-points, 1,584-point k-mesh for the density of states): 1.8 min on 4 vCPUs (Intel Xeon)."]}}